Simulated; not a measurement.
{"formula": "CuI", "space_group": "F-43m", "property": "the gap and the moments in a hybrid functional", "method": {"name": "a hybrid functional, starting from the crystal as relaxed in r²SCAN+rVV10", "program": "dft", "settings": {"hybrid": "r2SCAN0"}, "run_in": "r²SCAN0", "as_run": ["The DFT code calculated the crystal as relaxed in r²SCAN+rVV10, with no atom moved, in r²SCAN0, which has 25% exact exchange at every range, with the rest of exchange and correlation from r²SCAN."], "in_general": "Bands and any moments are made self-consistent in the hybrid from the ground state's magnetic order, with atoms held and without spin–orbit coupling. The less a crystal screens, the more exact exchange it needs. In our tests against 125 nonmagnetic solids' measured gaps, HSE06 was mostly nearer where PBE0 gave under 5 eV, which averaged 0.5 too wide. PBE0 was nearer above. Beyond 6.5 eV both fell short. The DFT code gives the levels and the moments, and our own scripts find the band edges among them.", "caveats": ["Spin–orbit coupling, which is left out, may narrow this gap. In our tests on 207 iodides, pooled over methods from PBE and r²SCAN to hybrids and G₀W₀, it took 0.2 eV off the gap in the median, and up to 0.5."]}, "notes": ["The DFT code calculated the crystal as relaxed in r²SCAN+rVV10, with no atom moved, in r²SCAN0, which has 25% exact exchange at every range, with the rest of exchange and correlation from r²SCAN."], "values": {"band_gap_by_r²SCAN0_in_eV": 3.72}, "structure": {"cell": {"a": 5.981}, "sites": [["Cu", "4a", 0, 0, 0], ["I", "4c", 0.25, 0.25, 0.25]], "relaxed_in": "r²SCAN+rVV10", "starting_structure": "a measured one from the Crystallography Open Database"}, "notes_on_the_results": {"notes": ["Band gap (r²SCAN0): 3.72 eV, direct, at Γ. Spin–orbit coupling, which is left out, may narrow this gap. In our tests on 207 iodides, pooled over methods from PBE and r²SCAN to hybrids and G₀W₀, it took 0.2 eV off the gap in the median, and up to 0.5. r²SCAN+rVV10's own gap is 1.67 eV, and direct."]}, "run_times": {"this_calculation": ["r²SCAN0 single point with band energies (2 atoms, 6×6×6 k-mesh, bands at 1 k-point): 8 s on 16 vCPUs (Intel Xeon)."]}}